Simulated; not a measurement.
{"formula": "BaSrBiSbO6", "space_group": "R3", "property": "second-order optical susceptibility", "method": {"name": "r²SCAN perturbation theory to third order, for the electrons at low frequency with the ions held", "program": "The DFT code, with our own scripts for the figures over directions", "known_error": "In our tests on 17 crystals with gaps over 1.5 eV in r²SCAN, a main entry was typically 15% from the one measured with infrared light and at worst 3 times it, in NaNO₂, and small entries were far rougher."}, "notes": ["The response has local fields but no excitons, and keeps r²SCAN's own gap, which is about 3.1 eV on its k-mesh, though a mesh can miss the band edges.", "d is half of χ⁽²⁾, in Voigt's notation with x along a and z along c. Symmetry, and Kleinman's at low frequency, gives the entries that aren't listed, and all change sign in the inverted crystal.", "A powder's d is Kurtz and Perry's root mean square over orientations, which ignores phase matching. The largest d is a size, without its sign.", "Miller's ratio is the powder's d over the cube of the mean linear susceptibility.", "Where a cation has a lone pair, as Pb, Bi and Sn can, r²SCAN can greatly overstate the polar distortion, as it did in PbTiO₃ and Sn₂P₂S₆.", "The tests that give the known error had no compound of Bi.", "The values leave out spin–orbit coupling.", "The remaining notes are on the crystal's structure and ground state.", "With spin–orbit coupling a gap in r²SCAN is usually too narrow, so it needn't be nearer the real one than the gap without."], "values": {"powder_d_pm_per_V": 2.24, "largest_d_with_pump_and_harmonic_polarised_alike_pm_per_V": 2.98, "light_polarised_for_that_d": "at θ = 52° from z and φ = −26° from x", "d_pm_per_V": {"d33": 2.11, "d31": 1.67, "d22": 1.14, "d11": 0.25}, "refractive_indices_for_light_polarised": {"across c": 2.203, "along c": 2.138}, "miller_ratio_pm_per_V": 0.042}, "structure": {"cell": {"a": 6.05, "c": 14.47}, "sites": [["Ba", "3a", 0, 0, 0], ["Sr", "3a", 0, 0, 0.4884], ["Bi", "3a", 0, 0, 0.7485], ["Sb", "3a", 0, 0, 0.2491], ["O", "9b", 0.0333, 0.5758, 0.9984], ["O", "9b", 0.1036, 0.3654, 0.8382]], "relaxed_in": "r²SCAN", "starting_structure": "a calculated one from the Materials Project"}, "ground_state": {"method": "r²SCAN", "program": "dft", "energy_above_hull_meV_per_atom": 21, "magnetic_order": "none"}, "notes_on_the_results": {"notes": ["The remaining notes are on the crystal's structure and ground state.", "Without spin–orbit coupling, a wide gap in r²SCAN of an oxide of Bi is typically within about 10% of the measured edge of absorption."]}, "run_times": {"this_property": ["r²SCAN DFPT Raman tensors and χ⁽²⁾ with their ground state (10 atoms, 3×3×3 k-mesh, 6×6×6 k-mesh for the density and further k-points of its own for the field's response): 57 s on 16 vCPUs (AMD EPYC)."]}}